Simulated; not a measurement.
{"property": "capture of carriers at a defect's level", "host": "α-Al₂O₃", "formula": "Al2O3", "space_group": "R-3c", "defect": "Hf on a site of Al next to Si on a site of Al", "symbol": "Hf_Al–Si_Al", "level": "(+1/0)", "series": ["Capture at the levels of Hf_Al–Si_Al in α-Al₂O₃", "Capture at the (+1/0) level of Hf_Al in α-Al₂O₃, alone and with a neighbouring defect", "Capture at the (+1/0) level of Si_Al in α-Al₂O₃, alone and with a neighbouring defect"], "method": "Every value is calculated by DFT, and not measured, in our plane-wave PAW DFT code. Each is under its method's name: the screened hybrid HSE06; DD-r²SCAN, which is r²SCAN with a share of 1/ε∞ = 0.322 of unscreened exact exchange; the middle-range hybrid HISS; or plain r²SCAN, whose gap is too narrow. The cell has 190 sites, on r²SCAN's lattice, with one mean-value k-point and smooth cutoffs centred on 510 eV (HSE06 and HISS) and 540 eV (DD-r²SCAN and r²SCAN). Each charge's start came from a search of many sites, shapes and spins in r²SCAN and HSE06, on an earlier build. HSE06 relaxed those starts. To find two states that a downhill path joins, one charge's structure is then given the other charge and relaxed. Each method relaxed both states at those spins, and followed each along the line through the minima, with closed shells kept unpolarised. Lower electronic states were searched for at both minima's structures, and not at the other points. The points take a looser SCF tolerance than the default, which moved a test's energy by under 0.2 meV. Where the carrier leaves its orbital on the defect, the difference of the two curves is extended as a straight line. Levels have Kumagai and Oba's correction (Phys. Rev. B 89, 195205), and count from that method's own band edges. The ions beyond the cell are added, as a second vibration that a point charge displaces, to the relaxation energies, Huang–Rhys factors, light, barriers and cross-sections. Cross-sections follow Alkauskas, Yan and Van de Walle (Phys. Rev. B 90, 075202), on each method's anharmonic curves. All take HSE06's electron–phonon coupling with the bands within 26 meV of the edge, uncorrected for the cell's charge, and a point charge's Sommerfeld factor at HSE06's harmonic mean mass. That analysis is by our own code. There is no spin–orbit coupling, dispersion term, vibrational entropy or narrowing of the gap by vibrations.", "lab_check": {"result": "This kind missed most of the marks that were set before it was compared with measurements. Only its levels passed. The figures are HSE06's, mostly for Si, Ge and GaN, and no gate oxide or silicon nitride was checked.", "levels": "Passed in HSE06 and DD-r²SCAN, and missed in the other two. 55 of 57 were found, and missed by 0.13 eV on average (10% of the gap), and by up to 0.67. DD-r²SCAN's missed by 0.13, HISS's by 0.18 and r²SCAN's by 0.28. Differences within a host missed by 0.14 eV, which is 90% of their mean size, though those over 0.2 eV had the right sign in 93% of pairs. The only three in oxides (Ga₂O₃ and ZnO) were all about 0.4 eV too shallow (34 to 71% of their depth). HSE06's gaps of GaN and AlN are 8% too narrow, and the other hybrids' 5 to 16% too wide. Oxides' gaps may be further off.", "relaxation_energies": "Missed. 20 were too large by 0.17 eV on average (53% of the measured mean), as an offset and not a factor, and the other hybrids' were larger still. In GaN about 0.07 eV of that comes from how the measured ones are defined. Changes within a host were good to 28%, and those over 0.1 eV had the right sign in 96% of pairs. Ten phonon energies were 37% too low, largely as they leave out the ions beyond the cell.", "light": "Missed. All 16 energies were too low, by 0.45 eV on average (17%; DD-r²SCAN's missed by 12% and HISS's by 11%) and by up to 1.3 in ZnO, though changes over 0.2 eV within a host all had the right sign. Ten widths in GaN were within 11% on average, but their order was unreliable.", "cross_sections": "Missed badly. 30 of 44 got a value. The 16 that release under three times their relaxation energy were off by a median factor of 10, and by up to 10⁵. The other 14 were off by a median factor of about 6,000, and by up to 10¹⁰ or more, nearly all too low, as were all 7 at attractive centres.", "barriers": "Missed. The cross-sections' own had a value for only 11, which missed by 0.02 eV on average, or as much as their size. Of the 16 classical barriers on the curves, 8 were under 0.1 eV, and the rest were 0.12 to 2.3 eV. So a high barrier or a small cross-section here doesn't show that the real capture is slow."}, "known_error": "A random sample, of 69 levels of 25 defects, was repeated in HSE06 in a cell about twice as large, at one k-point. In gaps over 2 eV the levels moved by 0.3% of the gap on average, the relaxation energies by 1.5% of their mean and the barriers by 5% of theirs. In narrower gaps those were 1.3%, 7% and 27%, the last mostly in a few cases. Cross-sections typically moved under twofold, but at worst by over 10⁵ (in Ge). By the later, fuller set of those repeats, about one in nine distances between the minima, and one in seven Huang–Rhys factors, moved by 10% or more. Searching 26 crossings in all coordinates changed their barriers by about 20% of their mean, and lowered 5 by over 0.1 eV. In a small cell, VASP's HSE06 repeated 172 sums of the two relaxation energies to 0.3% of their mean in the wider gaps, and to 0.5% in the narrower. In one more it ended in another electronic state, and was 55% higher. A barrier that rests on an extended curve is rough. Searching 61 defects again, with three times the random moves, found a lower state at 7 of their 183 stable charges (4%).", "definitions": "Q is the mass-weighted distance along the straight line from the higher charge's minimum (x = 0) to the lower's (x = 1). A charge's relaxation energy is its energy at the other's structure above its own minimum. Its phonon energy is from the cell's curvature along Q about that minimum, and its Huang–Rhys factor counts the phonons in its relaxation. A barrier on the curves is the least classical energy at which the two states meet, with the carrier at its band's edge. Tunnelling or a crossing off the line can make a real activation energy far lower, and a repulsive centre's field adds to it. Marcus's is (released − λ)²/4λ, for the mean relaxation energy λ, where the two are within twofold. A capture is inverted if it releases more than the final charge's relaxation energy. Light's energies are vertical ones, between the level and that band's edge. They're given where they lie in the gap and both charges keep the carrier on the defect, and don't show that it glows. A width is at half height, for a Gaussian. It takes one vibration along the line for all those in the cell, and so is narrower than they would give wherever soft and stiff ones both take part. A cross-section is for direct capture by many phonons alone, into one final structure, and is the coefficient over √(3kT/m), with the density-of-states mass. It leaves out capture through excited or hydrogen-like states, other vibrations, Auger capture and light, so a real one can be far larger. The carrier is taken to be in its band, though many oxides trap holes by themselves. A host's atom between the sites, with an empty site beside it, has sometimes just swung aside by about 1 Å, with its bonds whole. A small v is a vacancy.", "notes_with_values_in_HSE06_unless_they_name_another_method": ["Some of these results are doubtful; see the notes after them."], "band_gap_eV": {"HSE06": 8.11, "DD-r²SCAN": 10.15, "HISS": 9.45, "r²SCAN": 7.15}, "level_above_valence_band_eV": {"HSE06": 4.82, "DD-r²SCAN": 5.99, "HISS": 5.52, "r²SCAN": 4.13}, "distance_between_the_minima_u½Å": {"HSE06": 2.78, "DD-r²SCAN": 2.79, "HISS": 2.76, "r²SCAN": 2.77}, "longest_move_of_an_atom_Å": {"HSE06": 0.17, "DD-r²SCAN": 0.18, "HISS": 0.17, "r²SCAN": 0.17}, "part_of_each_relaxation_energy_from_ions_beyond_the_cell_eV": 0.39, "states": [{"charge": 1, "net_spin_μB": 1, "structure_in_HSE06": "One Si lies on a 6-fold site of Al, with 3 O at 1.68 Å. One Hf lies on a 6-fold site of Al, with 6 O at 2.04 to 2.08 Å. Those two atoms are 2.71 Å apart.", "relaxation_energy_eV": {"HSE06": 1.69, "DD-r²SCAN": 1.79, "HISS": 1.8, "r²SCAN": 1.64}, "phonon_energy_meV": {"HSE06": 38, "DD-r²SCAN": 39, "HISS": 39, "r²SCAN": 37}, "Huang_Rhys_factor": {"HSE06": 38.0, "DD-r²SCAN": 40.0, "HISS": 39.0, "r²SCAN": 37.0}}, {"charge": 0, "net_spin_μB": 0, "structure_in_HSE06": "One Si lies on a 6-fold site of Al, with 3 O at 1.72 Å. One Hf lies 0.41 Å from a 6-fold site of Al, with 6 O at 2.02 to 2.17 Å and 1 Si at 2.53 Å. Those two atoms are 2.53 Å apart.", "relaxation_energy_eV": {"HSE06": 1.84, "DD-r²SCAN": 1.95, "HISS": 1.96, "r²SCAN": 1.79}, "phonon_energy_meV": {"HSE06": 41, "DD-r²SCAN": 42, "HISS": 43, "r²SCAN": 40}, "Huang_Rhys_factor": {"HSE06": 39.0, "DD-r²SCAN": 41.0, "HISS": 40.0, "r²SCAN": 38.0}}], "electron_capture": {"reaction": "Hf_Al–Si_Al(+1) + e⁻ → Hf_Al–Si_Al(0)", "centre": "attractive", "energy_released_eV": {"HSE06": 3.29, "DD-r²SCAN": 4.16, "HISS": 3.93, "r²SCAN": 3.02}, "barrier_rests_on_an_extended_curve_in": "r²SCAN", "barrier_on_the_curves_eV": {"HSE06": 0.31, "DD-r²SCAN": 0.68, "HISS": 0.52, "r²SCAN": 0.24}, "Marcus's_barrier_eV": {"HSE06": 0.33, "DD-r²SCAN": 0.7, "HISS": 0.56, "r²SCAN": 0.25}, "emitted_light_eV": {"HSE06": 1.45, "DD-r²SCAN": 2.21, "HISS": 1.97, "r²SCAN": 1.24}, "its_width_at_0_K_eV": {"HSE06": 0.73, "DD-r²SCAN": 0.76, "HISS": 0.77, "r²SCAN": 0.72}, "absorbed_light_that_frees_the_carrier_eV": {"HSE06": 4.98, "DD-r²SCAN": 5.95, "HISS": 5.73, "r²SCAN": 4.66}, "doubts_on_the_cross_section": "An attractive centre often captures much faster through its hydrogen-like states.", "direct_multiphonon_cross_section_at_300_K_cm²": {"HSE06": 1.7e-16, "DD-r²SCAN": 1.5e-19, "HISS": 2.2e-18, "r²SCAN": 8.6e-16}, "its_range_among_the_hybrids_in_decades": 3.1, "in_HSE06": {"coupling_eV_per_u½Å": 0.045, "coupling_taken_at": "Hf_Al–Si_Al(0)", "Sommerfeld_factor_at_300_K": 10.0, "coefficient_at_300_K_cm³_per_s": 3.2e-09, "cross_section_cm²": {"150 K": 1e-16, "450 K": 3.7e-16}, "its_activation_energy_near_300_K_eV": 0.04}}, "hole_capture": {"reaction": "Hf_Al–Si_Al(0) + h⁺ → Hf_Al–Si_Al(+1)", "centre": "neutral", "energy_released_eV": {"HSE06": 4.82, "DD-r²SCAN": 5.99, "HISS": 5.52, "r²SCAN": 4.13}, "barrier_on_the_curves_eV": {"HSE06": 2.07, "DD-r²SCAN": "over 2.5", "HISS": "over 2.5", "r²SCAN": 1.33}, "Marcus's_barrier_eV": {"HSE06": 1.33, "DD-r²SCAN": 2.28, "HISS": 1.76, "r²SCAN": 0.85}, "emitted_light_eV": {"HSE06": 3.14, "DD-r²SCAN": 4.2, "HISS": 3.72, "r²SCAN": 2.49}, "its_width_at_0_K_eV": {"HSE06": 0.69, "DD-r²SCAN": 0.72, "HISS": 0.72, "r²SCAN": 0.68}, "absorbed_light_that_frees_the_carrier_eV": {"HSE06": 6.66, "DD-r²SCAN": 7.94, "HISS": 7.47, "r²SCAN": 5.91}, "direct_multiphonon_cross_section_at_300_K_cm²": {"HSE06": "under 1e-24", "DD-r²SCAN": "under 1e-24", "HISS": "under 1e-24", "r²SCAN": 3.6e-23}, "in_HSE06": {"coupling_eV_per_u½Å": 0.047, "coupling_taken_at": "Hf_Al–Si_Al(+1)", "Sommerfeld_factor_at_300_K": 1.0}}, "agreement_between_methods": {"the_level_lies": {"in the gap's upper half": "HSE06, DD-r²SCAN, HISS and r²SCAN"}, "the_lower_barrier_on_the_curves_is": {"the electron's": "HSE06, DD-r²SCAN, HISS and r²SCAN"}, "the_electron's_capture_is": {"inverted": "HSE06, DD-r²SCAN, HISS and r²SCAN"}, "the_hole's_capture_is": {"inverted": "HSE06, DD-r²SCAN, HISS and r²SCAN"}, "range_of_λ_among_the_hybrids_as_percent_of_its_mean": 6}, "atoms_in_HSE06": {"orbital_that_takes_the_carrier": "By Löwdin's projections at x = 0.5 and one k-point, which can make like atoms differ, it has 37% on Si1 (mostly s), 22% on Hf1 (mostly d), 8% on O4 (mostly p), 8% on O6 (mostly p) and 8% on O5 (mostly p), and 1% on the half of the atoms that is furthest from the defect.", "columns": "atom | place at x = 0, in Å from the defect's middle | move to x = 1, in Å | moments at x = 0 and 1, in μB | Bader charges likewise", "nearest_atoms": ["Si1 | 0.00 0.00 1.35 | 0.00 0.00 0.00 | 0.34 0.00 | 2.56 2.03", "Hf1 | 0.00 0.00 -1.35 | 0.00 0.00 0.17 | 0.16 0.00 | 2.66 2.53", "O1 | -0.71 1.41 1.93 | 0.00 0.03 0.05 | 0.03 0.00 | -1.72 -1.73", "O2 | 1.57 -0.09 1.93 | 0.02 -0.01 0.05 | 0.03 0.00 | -1.72 -1.73", "O3 | -0.86 -1.32 1.93 | -0.02 -0.01 0.05 | 0.03 0.00 | -1.72 -1.73", "O4 | -1.75 0.02 -0.29 | -0.12 -0.05 -0.11 | 0.10 0.00 | -1.58 -1.59", "O5 | 0.89 1.50 -0.29 | 0.02 0.13 -0.11 | 0.10 0.00 | -1.58 -1.59", "O6 | 0.86 -1.52 -0.29 | 0.10 -0.08 -0.11 | 0.10 0.00 | -1.58 -1.59", "O7 | -0.99 1.46 -2.45 | -0.02 -0.01 0.01 | 0.00 0.00 | -1.63 -1.66", "O8 | -0.77 -1.59 -2.45 | 0.01 -0.01 0.01 | 0.00 0.00 | -1.63 -1.66", "O9 | 1.76 0.12 -2.45 | 0.00 0.02 0.01 | 0.00 0.00 | -1.63 -1.66", "Al1 | -2.41 -1.37 3.27 | 0.01 0.00 -0.01 | 0.00 0.00 | 2.59 2.59", "Al2 | 2.39 -1.40 3.27 | -0.01 0.01 -0.01 | 0.00 0.00 | 2.59 2.59", "Al3 | 0.02 2.77 3.27 | -0.01 -0.01 -0.01 | 0.00 0.00 | 2.59 2.59"]}, "curves_in_HSE06": {"columns": "x | Q in u½Å | the cell's energy in eV above its own minimum, of Hf_Al–Si_Al(+1) | of Hf_Al–Si_Al(0). Brackets mark a point that the curve leaves out, as one charge's electrons are changing their state there or before it, and a dash one that wasn't obtained.", "points": ["-1.49 | -4.14 | 2.421 | –", "-1.05 | -2.92 | 1.371 | (4.855)", "-0.68 | -1.89 | 0.595 | 3.670", "-0.33 | -0.91 | 0.140 | 2.450", "0.00 | 0.00 | 0.000 | 1.440", "0.25 | 0.69 | 0.081 | 0.827", "0.50 | 1.39 | 0.325 | 0.373", "0.75 | 2.08 | 0.729 | 0.094", "1.00 | 2.78 | 1.291 | 0.000", "1.31 | 3.62 | 2.190 | 0.144", "1.62 | 4.50 | 3.361 | 0.605", "1.94 | 5.39 | 4.791 | 1.404", "2.28 | 6.33 | 6.533 | 2.603"]}, "repeats": {"HSE06_in_80_sites_at_one_k_point": {"level_above_valence_band_eV": 4.88, "distance_u½Å": 2.7, "relaxation_energies_eV": [1.69, 1.85], "barriers_eV": {"electron": 0.27, "hole": 2.05}, "sum_of_that_cell's_own_two_relaxation_energies_at_those_structures_eV": {"HSE06 in our DFT code": 2.489, "HSE06 in VASP 6.6.1, at 600 eV": 2.495, "the RPA on HSE06's orbitals, in our DFT code, for which one k-point is rough, above all in a narrow gap": 2.52}}, "HSE06_in_380_sites_at_one_k_point": {"level_above_valence_band_eV": 4.82, "distance_u½Å": 2.81, "relaxation_energies_eV": [1.68, 1.83], "barriers_eV": {"hole": 2.13}, "cross_sections_at_300_K_cm²": {"electron": 1.4e-16, "hole": "under 1e-24"}}}, "host_crystal": {"primitive_cell_Å": ["-4.7596 0.0000 0.0000", "2.3798 -4.1219 0.0000", "-2.3798 1.3740 4.3321"], "supercell_matrix": [[-2, -3, -1], [0, 2, -1], [3, 0, -1]], "nearest_image_Å": 12.7, "means_over_directions_in_r²SCAN": {"optical_permittivity": 3.1, "static_permittivity": 10.1, "mean_longitudinal_optical_phonon_meV": 108}, "masses_of_one_band_and_valley_in_HSE06": {"electron": {"density_of_states": 0.38, "harmonic_mean": 0.38}, "hole": {"density_of_states": 2.1, "harmonic_mean": 0.9}}}, "notes_on_the_results": {"notes_with_values_in_HSE06_unless_they_name_another_method": ["Hf_Al–Si_Al(+1) is never the lowest charge (a negative U), by at least 0.64 eV: +2 and 0 are equal at 5.47 eV from the valence band's edge."]}, "run_times": ["HSE06 relaxation and search for lower electronic states in our DFT code, 3 runs (190 atoms): 21 to 33 s each on one H100.", "HSE06 in our DFT code: both charges' relaxations, the points of both curves, and the searches for lower electronic states, 3 runs (80 to 380 atoms): 91 to 537 s each on one H100.", "HSE06 relaxation of the perfect supercell, and band edges in the primitive cell, in our DFT code, 3 runs (80 to 380 atoms): 9 to 22 s each on one H200.", "HSE06 electron–phonon couplings with the band edges in our DFT code, 2 runs (190 to 380 atoms): 130 to 367 s each on one H100.", "DD-r²SCAN in our DFT code: both charges' relaxations, the points of both curves, and the searches for lower electronic states (190 atoms): 201 s on one H100.", "DD-r²SCAN relaxation of the perfect supercell, and band edges in the primitive cell, in our DFT code (190 atoms): 14 s on one H200.", "HISS in our DFT code: both charges' relaxations, the points of both curves, and the searches for lower electronic states (190 atoms): 246 s on one H100.", "HISS relaxation of the perfect supercell, and band edges in the primitive cell, in our DFT code (190 atoms): 28 s on one H200.", "r²SCAN in our DFT code: both charges' relaxations, the points of both curves, and the searches for lower electronic states (190 atoms): 681 s on 32 vCPUs (Intel Xeon 6975P-C).", "r²SCAN relaxation of the perfect supercell, and band edges in the primitive cell, in our DFT code (190 atoms): 12 s on 32 vCPUs (AMD EPYC).", "two points in the RPA on HSE06's orbitals in our DFT code, in the small cell, 2 runs (80 atoms): 80 to 124 s each on one H100."]}